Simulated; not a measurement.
{"formula": "Sr3SiO", "space_group": "Pnma", "property": "refractive index and optical absorption", "method": {"name": "r²SCAN+rVV10 by independent particles, moved to HSE06's gap, without excitons, local fields, phonons or spin–orbit coupling", "program": "dft", "known_error": "In our tests on 54 crystals with direct gaps over 1.2 eV, it missed the refractive index measured below the gap by 3% on average, while Abbe numbers were about a quarter too high, and absorption near the edge was often only half the measured."}, "caution": "Some of these results are doubtful; see the notes after them.", "structure": {"cell": {"a": 7.099, "b": 10.044, "c": 7.103}, "sites": [["Sr", "4c", 0.0069, 0.25, 0.0559], ["Sr", "8d", 0.2235, 0.0289, 0.7233], ["Si", "4c", 0.4811, 0.25, -0.004], ["O", "4a", 0, 0, 0]], "relaxed_in": "r²SCAN+rVV10", "starting_structure": "a measured one from the Crystallography Open Database"}, "values": {"refractive_index_at_long_wavelengths": 3.33, "electronic_permittivity": 11.1, "refractive_index_at_589_nm": 3.48, "refractive_index_at_589_nm_by_polarisation": {"along a": 3.44, "along b": 3.48, "along c": 3.51}, "birefringence_at_long_wavelengths": 0.024, "birefringence_at_589_nm": 0.065, "abbe_number": null, "onset_of_direct_absorption_at_1_per_μm_eV": 0.75, "onset_above_band_gap_eV": 0.05, "onset_of_direct_absorption_at_10_per_μm_eV": 1.37, "direct_absorption_at_589_nm_per_μm": 24, "efficiency_of_an_ideal_solar_cell_0.5_μm_thick_by_direct_absorption_percent": 22.8}, "measured": ["The measured optical gap is 0.84 eV, from a Tauc plot for a direct gap, at room temperature, by diffuse reflectance, on a pressed powder, taken here to be of the form with space group Pnma (Ohashi et al., 2020).", "A measured optical gap includes the effect of vibrations, which usually narrow it, by as much as 1 eV in the widest gaps. The exciton's binding lowers it too, and only some calculations include that. It can lie above a calculated one where the gap is indirect or forbidden, or where it is read from a Tauc plot, which depends on the kind of transition that is assumed."], "ground_state": {"method": "r²SCAN+rVV10", "program": "dft", "energy_above_hull_meV_per_atom": 0, "magnetic_order": "none"}, "notes_on_the_results": {"notes": ["Every transition is moved up by 0.22 eV, which makes the least direct gap 0.70 eV, as in HSE06. That is also its band gap.", "The transition across r²SCAN+rVV10's least direct gap, at Γ, is allowed: its Kane energy 2|p|²/m is 2.4 eV, as a mean over polarisations (0.00 along a, 5.8 along b and 1.3 along c). That is summed over the 2 transitions within about 0.03 eV of the lowest. Another strong transition lies only 0.08 eV higher, and isn't counted.", "The polarisations' onsets lie close together: their spread, from where one reaches 1 per μm to where all do, is 0.05 eV.", "Up to 8 eV, the mean ε₂, smoothed, has peaks of 12 at 2.8 eV and 12 at 3.5 eV.", "Light of 589 nm lies above the direct gap, so the index there is the real part of a complex one, which we haven't tested and which can change fast with the wavelength. The mean index rises by 0.0734 from 656 to 486 nm, for an Abbe number of 33.8, which doesn't count, since the crystal absorbs at or near those wavelengths.", "Sunlight (AM1.5G) offers 60.6 mA/cm² above the band gap of 0.70 eV, of which a film 500 nm thick on a mirror, with no reflection at its front, absorbs 58.1. With only the radiative loss of a perfect absorber with that gap, a film's efficiency would be 22.8%.", "The onsets share the error of HSE06's gap. In our tests on 27 semiconductors to which it gave under 1 eV, HSE06 missed the measured gap by 0.2 eV on average.", "The remaining notes are on the crystal's structure and ground state.", "In r²SCAN+rVV10, a gap as narrow as this crystal's is often half the real one, or less."]}, "run_times": {"this_property": ["HSE06 single point (20 atoms, 32 k-points): 54 s on 32 vCPUs (AMD EPYC).", "r²SCAN+rVV10 single point with independent-particle optics, 2 runs (20 atoms, 72 k-points): 21 s (1 k-point for the optics, 86 empty bands) and 7.1 min (152 empty bands) on 16 vCPUs.", "Together these used 2.5 vCPU-hours."]}}